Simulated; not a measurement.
{"formula": "AgGaP2Se6", "space_group": "P-31c", "property": "point defect", "of": {"defect": "Sb on Se's site"}, "method": {"name": "HSE06 supercell at one k-point, with the atoms held where r²SCAN+rVV10 left them after a search in PBEsol, and corrected for its size", "program": "VASP 6.6.1, with our DFT code for the band gap and the permittivities, our DFT code for the search for higher spins, and pydefect 0.10.1 for the correction"}, "notes": ["Charges from +1 to −1 were calculated, in a supercell of 60 atoms whose images lie 11.0 Å apart. There, at one mean-value k-point, away from Γ, VASP relaxed nine defect structures with PBEsol, and then, with r²SCAN+rVV10, the best at each charge that the defect held. A relaxation stops, often at its first step in the second functional, once it is predicted to gain under 4 meV more in the first or 8 meV in the second, and that gain is counted. One that runs out of steps may have up to 50 meV left. The size correction (after Kumagai and Oba) uses a static permittivity of 6.4 to 18.6 by axis.", "Only the nearest neighbours are listed, so longer bonds may be left out.", "The remaining notes are on the crystal's structure and ground state.", "A real form can lie above another if it is made at high pressure or temperature. DFT can also misrank two forms, as r²SCAN puts rutile above anatase, and hcp Co above bcc.", "r²SCAN+rVV10 puts Cu's and Ag's filled d levels too high, so such a compound's gap is typically 0.6 to 1.1 eV too narrow, and can close."], "caution": "The crystal's structure or ground state is in some doubt; see the notes after the results.", "structure": {"cell": {"a": 6.372, "c": 13.404}, "sites": [["Ag", "2c", "1/3", "2/3", 0.25], ["Ga", "2a", 0, 0, 0.25], ["P", "4f", "1/3", "2/3", 0.6665], ["Se", "12i", 0.0171, 0.32, 0.6222]], "relaxed_in": "r²SCAN+rVV10", "starting_structure": "a measured one from the Crystallography Open Database"}, "values": {"host_band_gap_eV": 1.36, "stable_charges": [1, 0, -1], "transition_levels": [{"charges": "+1/0", "above_valence_band_eV": null, "below_conduction_band_eV": null}, {"charges": "0/-1", "above_valence_band_eV": 1.08, "below_conduction_band_eV": 0.28}]}, "ground_state": {"method": "r²SCAN+rVV10", "program": "our DFT code", "energy_above_hull_meV_per_atom": 6, "magnetic_order": "none"}, "notes_on_the_results": {"notes": ["VASP then ran HSE06 on four of the defect's structures and on the perfect cell, with the atoms held. Those are the states that were stable in r²SCAN or might become so, and the hybrid hasn't tested any other charge. The valence-band top is the perfect cell's highest level, moved by r²SCAN's step from its k-point to the true top, and the gap of 1.4 eV is HSE06's by our DFT code.", "As the Fermi level rises through the gap, the defect's charge goes from +1 to 0, then −1. (0/−1) lies 1.08 eV above the valence-band top and 0.28 eV below the conduction-band bottom.", "At a charge of −1, it has 1 P at 2.57 Å, 1 Ga at 2.69 Å, 1 Se at 2.80 Å and 1 Ag at 2.96 Å, where Se had 1 P at 2.20 Å, 1 Ga at 2.62 Å and 1 Ag at 2.85 Å, and lies 0.3 Å off the site. At a charge of 0, with one unpaired electron and 43% of the atoms' spin on one Sb, it has 1 P at 2.55 Å, 1 Se at 2.63 Å and 1 Ag at 2.81 Å, where Se had 1 P at 2.20 Å, 1 Ga at 2.62 Å and 1 Ag at 2.85 Å (of which 1 Ga is now 3.44 Å away), and lies 0.4 Å off the site, and one Se atom has moved 1.0 Å towards the defect's site. At a charge of +1, it has 1 P at 2.63 Å, 1 Ga at 2.67 Å, 1 Ag at 2.79 Å and 1 Se at 3.19 Å, where Se had 1 P at 2.20 Å, 1 Ga at 2.62 Å and 1 Ag at 2.85 Å, and lies 0.4 Å off the site.", "Where a closed shell's last filled and first empty orbitals lay close in energy and were at least partly localised, our DFT code relaxed it in r²SCAN+rVV10 both without spin and as a triplet. For the charge of +1, where they lay 0.31 eV apart, the triplet lies 0.49 eV higher than the closed shell once the spread carriers have moved with the band edges (0.13 eV higher before). Our DFT code then ran HSE06 on both spins, each held at its own structure in r²SCAN+rVV10. In HSE06 the triplet at +1 is 0.21 eV higher than the closed shell. At the closed shell's structure instead, the triplet lies 0.35 eV higher than the closed shell. No state with opposed spins and no net moment was sought.", "With two or more holes, this defect may have a lower structure than the search found, since the atoms around it can then bond or move in more ways than were tried. So the values that this is likeliest to change aren't given, and the others are for the structures that were found.", "The remaining notes are on the crystal's structure and ground state.", "The crystal lies 6 meV per atom above another structure of this formula, a measured one (COD 1509346) in space group Pbca."], "on_the_method": {"known_error": "Only two deep acceptors' levels were checked, which were 0.06 and 0.13 eV deeper than measured."}}, "run_times": {"this_property": ["Our DFT code, r²SCAN single point, 2 runs (20 atoms): 14 s (32 k-points) and 25 s (108 k-points) on 4 vCPUs (AMD EPYC).", "Our DFT code, r²SCAN single point with band energies, 3 runs (20 atoms, 75 k-points): from 13 s (bands at 33 k-points) to 18 s (bands at 54 k-points) on 16 vCPUs (AMD EPYC), summing to 44 s.", "Our DFT code, HSE06 single point with band energies (20 atoms, 48 k-points, bands at 2 k-points): 2.4 min on 32 vCPUs (AMD EPYC).", "Our DFT code, r²SCAN single point with band energies (20 atoms, 48 k-points, bands at 4 k-points): 22 s on 4 vCPUs (AMD EPYC).", "Our DFT code, r²SCAN DFPT Γ-point phonons, permittivity and Born charges with their ground state (20 atoms, 75 k-points, 147-point k-mesh for the density and further k-points of its own for the field's response): 2.8 min on 16 vCPUs (AMD EPYC).", "pydefect, finite-size charge corrections, 26 runs: 2 to 3 s each on 4 vCPUs, summing to 59 s.", "Our DFT code, r²SCAN+rVV10 relaxation of a supercell's atoms, to compare its spins, 2 runs (60 atoms, 1 k-point): 3.1 min (3 steps) and 11 min (spin-polarised, 5 steps) on 4 vCPUs (Intel Xeon).", "Our DFT code, HSE06 single point of a supercell, to compare its spins, 3 runs (60 atoms, 1 k-point): from 94 s to 5.8 min (spin-polarised) on 4 vCPUs (Intel Xeon), summing to 11 min.", "Its runs, timed or not, include those on the perfect crystal, and the semilocal search for the defect's structures."]}}